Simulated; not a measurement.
{"formula": "PaTiCl6", "space_group": "C2/m", "property": "band gap", "method": {"name": "HSE06, without phonons or spin–orbit coupling", "program": "dft", "known_error": "We have no test on such magnets, and in our tests on four magnetic dioxides of actinides HSE06 missed the measured gap by 0.3 eV on average."}, "notes": ["The least direct gap is taken within one spin.", "HSE06 can hold up moments and open a false gap in a compound that is really a metal, as many with one d electron or a mixed valence are.", "Spin–orbit coupling, which is left out, splits a partly filled f shell, and may change this gap markedly.", "Coordinates of k are in the reciprocal axes of the conventional cell.", "The remaining notes are on the crystal's structure and ground state.", "Few compounds of Pa have been made, so a missing competing phase is likelier than usual.", "A partly filled 5f shell has several states in r²SCAN, and a calculation can end in one that is up to 0.1 eV per atom above the lowest, with another gap and another ranking of the magnetic orders.", "r²SCAN puts the filled 5f levels of protactinium too high and the empty ones too low, so the real gap may be much wider than r²SCAN's, as it was by 1.5 to 2 eV in our tests of three dioxides.", "r²SCAN+U+rVV10 can choose the wrong magnetic order, or give one to a crystal that really has none."], "caution": "The crystal's structure or ground state is in some doubt; see the notes after the results.", "structure": {"cell": {"a": 6.427, "b": 11.002, "c": 6.419, "beta": 107.82}, "sites": [["Pa", "2a", 0, 0, 0], ["Ti", "2d", 0, 0.5, 0.5], ["Cl", "4i", 0.2527, 0, 0.7426], ["Cl", "8j", 0.237, 0.3376, 0.741]], "relaxed_in": "r²SCAN+U+rVV10 (U = 1.4 eV on Ti)", "starting_structure": "a calculated one from the Alexandria database"}, "values": {"band_gap_eV": 2.25, "gap_type": "indirect", "valence_top_at": "zone-boundary point k = (0, 0, 0.5)", "conduction_bottom_at": "zone-boundary point k = (0.5, 0.5, −0.5)", "least_direct_gap_eV": 2.34, "least_direct_gap_at": "zone-boundary point k = (0.5, 0.5, −0.5)", "band_gap_with_spin_orbit_eV": null, "sizes_of_the_largest_moments_within_atomic_spheres_μB": {"Ti": 1.5, "Pa": 0.96}}, "ground_state": {"method": "r²SCAN+U+rVV10", "program": "dft", "energy_above_hull_meV_per_atom": 33, "band_gap_eV": 1.12, "band_gap_with_spin_orbit_eV": 0.95, "magnetic_order": "ferromagnetic", "kind_of_order_is_decided_in_this_method": false}, "notes_on_the_results": {"notes": ["Both edges belong to the majority spin.", "HSE06 with spin–orbit coupling isn't set up here for magnets. The change that the coupling makes in r²SCAN+U+rVV10 would leave a gap of 2.09 eV, but what it does to this partly filled shell there needn't hold in HSE06.", "The remaining notes are on the crystal's structure and ground state.", "The ground state's moments on protactinium are the spins alone, without the orbital moments that spin–orbit coupling brings. The real moments on protactinium, and their order, may be quite different, or they may vanish.", "The magnetic order is undecided, since the lowest states are too close to rank with confidence."]}, "run_times": {"this_property": ["HSE06 single point with band energies, 2 runs (8 atoms, 36 k-points, bands at 5 k-points, spin-polarised): 82 s to 2.5 min each on 16 vCPUs.", "PBEsol+U single point, 2 runs (8 atoms, 18 k-points, spin-polarised): 8 to 10 s each on 4 vCPUs (Intel Xeon).", "PBEsol+U search for the lowest filling of the orbitals (8 atoms, 18 k-points, spin-polarised, light settings): 20 s on 4 vCPUs (Intel Xeon).", "Together these used 65 vCPU-minutes."]}}